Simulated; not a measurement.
{"formula": "VCrFeGe", "space_group": "F-43m", "property": "magnetocrystalline anisotropy and orbital moments", "method": {"name": "r²SCAN with spin–orbit coupling, by second variation with a local stand-in for r²SCAN's exchange–correlation kernel in the spins' response", "program": "dft", "known_error": "We haven't tested its orbital moments against measurements."}, "notes": ["In the calculated order, spins are opposed in all of the Cr–V pairs at 2.50 Å and in all of the Fe–V pairs at 2.50 Å. The real crystal's pattern can be another.", "Orbital moments are means over a site's atoms, within atomic spheres, in second variation, and positive where parallel to the atom's spin.", "The finest k-mesh has 729 points, with 40 empty bands and a smearing of 0.1 eV.", "The remaining notes are on the crystal's structure and ground state.", "r²SCAN puts the magnetic metals Cr, Fe and Co too low in energy beside many of their compounds, so one that has been made can seem unstable, most of all where that element is among its competing phases.", "r²SCAN can give a metal moments that are too large, or that the real one lacks, and can choose the wrong order."], "structure": {"cell": {"a": 5.764}, "sites": [["V", "4a", 0, 0, 0], ["Cr", "4c", 0.25, 0.25, 0.25], ["Fe", "4d", 0.75, 0.75, 0.75], ["Ge", "4b", 0.5, 0.5, 0.5]], "relaxed_in": "r²SCAN", "starting_structure": "a calculated one from the Open Quantum Materials Database"}, "values": {"anisotropy_constant_MJ_per_m3": null, "spin_magnetisation_T": 0.24, "orbital_moments_μB": {"spins along a": {"V": -0.008, "Cr": 0.007, "Fe": 0.022}}}, "ground_state": {"method": "r²SCAN", "program": "dft", "energy_above_hull_meV_per_atom": 146, "magnetic_order": "ferrimagnetic"}, "notes_on_the_results": {"notes": ["Spin–orbit coupling is added to the collinear state by second variation. In r²SCAN the spin moments within atomic spheres are V −0.84, Cr 1.36, Fe 0.53 μB.", "The crystal and its order are cubic, so to second order in the coupling no direction is favoured. The fourth-order constant that is left isn't calculated. In a metal it is usually some hundredths of a MJ/m³, but can be much more where an atom has a large orbital moment."]}, "run_times": {"this_property": ["r²SCAN single point with force-theorem magnetic anisotropy (4 atoms, 9×9×9 k-mesh, spin-polarised): 18 s on 4 vCPUs (Intel Xeon)."]}}